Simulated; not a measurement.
{"formula": "Ge4TeSe3", "space_group": "Pmn2_1", "property": "point defect", "of": {"defect": "Se vacancy", "site": ["Se", "2a", 0, 0.7632, 0.0276]}, "method": {"name": "HSE06 supercell at one k-point, with the atoms held where r²SCAN+rVV10 left them after a search in PBEsol, and corrected for its size", "program": "VASP 6.6.1, with our DFT code for the band gap and the permittivities, and pydefect 0.10.1 for the correction", "known_error": "Seven anion vacancies' levels were 0.5 eV from measured ones on average."}, "notes": ["The remaining notes are on the crystal's structure and ground state.", "Without spin–orbit coupling, a narrow gap in r²SCAN+rVV10 of a compound of Sb, Te, Hg or Tl can be too wide as well as too narrow."], "caution": "Some of these results are doubtful; see the notes after them.", "values": {"host_band_gap_eV": 0.89, "stable_charges": [2, 0, -1, -2], "further_charges_may_be_stable": true, "transition_levels": [{"charges": "+2/0", "above_valence_band_eV": null, "below_conduction_band_eV": null}, {"charges": "0/-1", "above_valence_band_eV": null, "below_conduction_band_eV": null}, {"charges": "-1/-2", "above_valence_band_eV": null, "below_conduction_band_eV": null}]}, "structure": {"cell": {"a": 11.43, "b": 5.817, "c": 5.823}, "sites": [["Ge", "2a", 0, 0.2087, 0], ["Ge", "2a", 0, 0.7597, 0.4687], ["Ge", "4b", 0.2452, 0.712, 0.9689], ["Te", "2a", 0, 0.2449, 0.5223], ["Se", "2a", 0, 0.7632, 0.0276], ["Se", "4b", 0.2495, 0.2698, 0.0242]], "relaxed_in": "r²SCAN+rVV10", "starting_structure": "a calculated one from the Alexandria database"}, "ground_state": {"method": "r²SCAN+rVV10", "program": "our DFT code", "energy_above_hull_meV_per_atom": 69, "magnetic_order": "none"}, "notes_on_the_results": {"notes": ["By its imaginary polar vibration the perfect crystal would distort at 0 K, and these numbers are for the undistorted form.", "Charges from +2 to −4 were calculated, in a supercell of 64 atoms whose images lie 11.6 Å apart. There, at one mean-value k-point, away from Γ, VASP relaxed 24 defect structures with PBEsol, and then, with r²SCAN+rVV10, the best at each charge that the defect held. A relaxation stops, often at its first step in the second functional, once it is predicted to gain under 4 meV more in the first or 8 meV in the second, and that gain is counted. One that runs out of steps may have up to 50 meV left. The size correction (after Kumagai and Oba) uses a static permittivity taken as 55 to over 200 by axis. In our DFT code's perturbation theory with r²SCAN a polar vibration is imaginary, at 63i cm⁻¹, so the crystal has no static permittivity of its own, and that vibration is taken as real and very soft. Of two sites it is on the one that is lowest at a charge of +2, by 0.06 eV in PBEsol. Its other charges were started only there, and on another site its levels may differ.", "VASP then ran HSE06 on seven of the defect's structures and on the perfect cell, with the atoms held. Those are the states that were stable in r²SCAN or might become so, and the hybrid hasn't tested any other charge. The valence-band top is the perfect cell's highest level, moved by r²SCAN's step from its k-point to the true top, and the gap of 0.9 eV is HSE06's by our DFT code. These values leave out spin–orbit coupling, which narrows the ground state's gap by 0.05 eV.", "The study in r²SCAN has these doubts. A charge more negative than −2 would be unusual for this defect, and isn't counted. Whether a charge more negative than −2 is stable isn't known, since that turns on an energy that this method can't give. The hybrid ran only on its structures, so a level beside a charge of −4 isn't settled here either.", "A carrier is widely spread in the hybrid. In so small a cell its exchange with itself and the size correction then make its level too deep, so that isn't settled. In our tests such acceptors came out 0.15 to 0.35 eV deeper than measured.", "As the Fermi level rises through the gap, the defect's charge seems to go from +2 to 0, then −1, then −2, then −3, then −4. (+2/0) isn't settled, and came out 0.22 eV above the valence-band top and 0.66 eV below the conduction-band bottom. It takes more than one electron at once (negative U), and there the charge +1 lies 0.41 eV higher. (0/−1) isn't settled, and came out 0.30 eV above the valence-band top and 0.59 eV below the conduction-band bottom. (−1/−2) isn't settled, and came out 0.31 eV above the valence-band top and 0.58 eV below the conduction-band bottom. (−2/−3) isn't settled, and came out 0.55 eV above the valence-band top and 0.33 eV below the conduction-band bottom. (−3/−4) isn't settled, and came out 0.59 eV above the valence-band top and 0.30 eV below the conduction-band bottom.", "Counting from the valence-band top, the study from r²SCAN+rVV10's energies, in the same gap, has (+2/−2) at 0.10 eV; (−2/−4) at 0.44 eV. Not all of that study's levels are settled.", "At a charge of +2, its 4 nearest Ge (at first 2.57 to 2.84 Å away) move by up to 0.5 Å outwards and 0.1 Å inwards. At a charge of 0, one Ge atom nearby moves 3.2 Å, into the empty site, and then has 4 Ge at 2.55 to 2.81 Å. At a charge of −1, with one unpaired electron and 44% of the atoms' spin on four Ge, one Se and two Te, one Ge atom nearby moves 3.2 Å, into the empty site, and then has 4 Ge at 2.55 to 2.75 Å. At a charge of −2, one Ge atom nearby moves 3.2 Å, into the empty site, and then has 4 Ge at 2.53 to 2.69 Å. At a charge of −3, with one unpaired electron and 46% of the atoms' spin on two Ge, one Ge atom nearby moves 2.6 Å, into the empty site, and then has 5 Ge at 2.52 to 3.07 Å.", "At a charge of 0 and −1 a carrier has a wide orbital, which in so small a cell gains up to 0.08 eV too much by exchange with itself, so it may be bound that much less.", "That near the valence-band top, and at so high a charge, (+2/0) may not lie in the gap at all, given the error of the correction for the cell's size. That near the conduction-band bottom, and at so high a charge, (−3/−4) may not lie in the gap at all, given the error of the correction for the cell's size. At a charge of −3 or −4 the defect has more electrons than its kind usually holds. The extra electrons may be trapped on the host's atoms beside it, and no run shows whether they would be lower if trapped far away.", "At a charge of 0, −1, −2 and −3 it has in effect become Ge on Se's site beside a vacancy of Ge. No barrier to that change was calculated, so a plain vacancy may persist, with other levels. Only the nearest neighbours are listed, so longer bonds may be left out."]}, "run_times": {"this_property": ["Our DFT code, r²SCAN single point, 2 runs (16 atoms): 22 s (24 k-points) and 40 s (100 k-points) on 4 vCPUs (Intel Xeon 6975P-C).", "Our DFT code, r²SCAN single point with band energies, 6 runs (16 atoms): from 28 s (64 k-points, bands at 30 k-points) to 87 s (64 k-points, bands at 78 k-points) on 4 vCPUs, summing to 5.7 min.", "Our DFT code, HSE06 single point with band energies (16 atoms, 75 k-points, bands at 4 k-points): 3.4 min on 32 vCPUs (AMD EPYC).", "Our DFT code, r²SCAN DFPT Γ-point phonons, permittivity and Born charges with their ground state (16 atoms, 100 k-points, 800-point k-mesh for the density and further k-points of its own for the field's response): 27 min on 16 vCPUs (AMD EPYC).", "pydefect, finite-size charge corrections, 31 runs: 3 to 4 s each on 4 vCPUs, summing to 99 s.", "Its runs, timed or not, include those on the perfect crystal, and the semilocal search for the defect's structures."]}}